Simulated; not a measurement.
{"material": "amorphous SiO₂/largely crystalline HfO₂ with an oxide layer of 75% Pb and 25% Th", "family": "dipole layers between amorphous silica and largely crystalline hafnia", "design": {"dopant": "Pb", "codopant": "Th", "share": 25}, "added_cations_1e14_per_cm2": {"Pb": 5.44, "Th": 1.81}, "method": "Learned potentials made this structure. NEP89 quenched the two films, and PET-MAD relaxed them, and then, with every mass set to 25 u, melted the middle of the stack at 5000 K, held it at 3200 K for 4.5 ps, cooled it to 1400 K in 9 ps and then to 100 K, and relaxed it. r²SCAN at 500 eV (PAW, Γ point, dipole correction) then relaxed it for up to 12 steps, towards 0.12 eV/Å. Atoms tagged 0 stayed where the potentials put them, and those tagged 2 moved as one body. The undoped stacks' and crystalline oxides' values were calculated beforehand in the DFT code, with the same PAW files. A threshold shift is the vacuum step of a blank, which is the same stack with a layer of HfO₂, less this stack's.", "check_against_measurements": "This method missed its check: for six elements, differences between mean shifts were 0.32 V off, where 0.25 was allowed and predicting no change gives 0.44. That supports a large change's direction, and not its size. The other quantities are unchecked. No measured shift was compared for Pb. No measured shift was compared for Th.", "limits": "There is no silicon channel, gate metal or fixed charge, and the layer was put at the interface by hand. The potentials have no explicit long-range electrostatics. PET-MAD's energies favour large dipoles more than r²SCAN's do, so it probably exaggerates differences between layers. The slab's free faces can set its gap. The melt's height is fixed by an assumed volume for each oxide, which the added thickness mostly repeats.", "note": "This is one small glass. Its step scatters from glass to glass by 0.6 to 1.2 V, depending on the layer, so only the mean of many is a prediction. A state's shares are as the DFT code divides it among the atoms, and another division would give other shares.", "zero_of_the_shifts": "The blank only adds HfO₂ to HfO₂, which should shift nothing, yet its vacuum step lies 0.26 ± 0.05 V from that of the stack with no layer, for an unknown cause. So the zero of these shifts is unsure by about that much, and those from the blank were mostly more negative than the measured ones.", "threshold_shift_of_all_cells_V": {"mean": -0.705, "standard_error": 0.078, "cells": 128, "mean_from_the_stack_with_no_layer": -0.44}, "r2SCAN": {"vacuum_step_hafnia_less_silica_eV": -0.278, "slab_gap_eV": 2.429, "highest_filled_state_shares": {"O": 0.71, "Si": 0.0, "Hf": 0.04, "Th": 0.02, "Pb": 0.22}, "lowest_empty_state_shares": {"O": 0.36, "Si": 0.01, "Hf": 0.01, "Th": 0.03, "Pb": 0.59}, "threshold_shift_V": -1.104, "largest_force_left_eV_per_angstrom": 0.09, "dopants": {"Pb": {"effective_coordination_number": 3.37, "oxygen_bond_angstrom": 2.307, "share_of_its_oxygens_on_Si": 0.17, "share_of_its_oxygens_on_Hf": 0.72}, "Th": {"effective_coordination_number": 6.75, "oxygen_bond_angstrom": 2.383, "share_of_its_oxygens_on_Si": 0.25, "share_of_its_oxygens_on_Hf": 0.58}}, "Si_O_Si_bridges": 46, "oxygens_on_one_Si": 4, "O_O_bonds": 0}, "structure_from_the_learned_potentials": {"cell_angstrom": [10.5, 10.5, 30.0], "elements": "O O O O O O O O Si O Si O O O Si O Si O O Si O Si O O Si Si Si O O O Si O O O Si O Si O O O Si O O O O O O O O Si Si Si Si O Si O O O O Si O O Si O Si O Si O O O Si Si Hf O O Hf Hf O O O O Hf O O O O O Hf O Hf O O O O Hf O O Hf O Hf O Hf O O O O O O Hf O O O O Hf Hf Hf O Hf O O Hf O O O Hf O Hf O O O Hf Hf O O Hf O Hf O O O Hf O Hf O O Th Pb O Pb O O Pb O Pb O Th O O O O Pb Pb", "tags": "001010101101101100101000000111100101010101101000101000101111001110101011212122221212212111121121211212122211222212112122112122122122112111121211111111111111111111", "positions_angstrom": [[5.346, 7.885, 5.724], [6.791, 5.822, 6.125], [6.7, 8.661, 9.679], [0.037, 2.566, 6.94], [6.582, 6.822, 12.18], [3.437, 4.273, 8.359], [8.786, 5.508, 12.35], [1.665, 0.792, 5.972], [3.843, 8.923, 11.609], [6.154, 0.652, 10.37], [1.586, 2.216, 6.734], [7.314, 5.034, 10.221], [0.261, 9.138, 10.911], [2.336, 8.826, 7.47], [7.218, 10.242, 9.568], [1.952, 3.277, 10.424], [7.77, 0.373, 6.573], [4.191, 5.452, 6.1], [6.522, 4.198, 12.614], [1.474, 7.513, 7.947], [5.025, 2.043, 12.351], [8.383, 5.905, 6.394], [7.542, 0.557, 8.168], [5.347, 9.317, 7.92], [9.937, 8.491, 6.184], [5.214, 8.133, 9.035], [2.143, 9.734, 6.109], [0.229, 3.864, 12.193], [6.762, 7.967, 14.629], [4.192, 8.104, 10.239], [9.968, 0.013, 11.174], [5.153, 6.782, 8.12], [8.458, 3.424, 8.259], [1.715, 1.958, 12.947], [2.932, 2.97, 9.174], [3.779, 0.002, 11.268], [5.375, 6.476, 6.523], [7.554, 1.691, 12.768], [8.534, 5.994, 8.019], [2.403, 8.32, 11.991], [9.028, 3.075, 6.761], [6.119, 2.686, 14.74], [9.898, 4.945, 9.972], [8.937, 9.77, 6.274], [0.56, 6.542, 11.766], [9.098, 7.178, 5.647], [3.725, 9.862, 5.668], [1.899, 6.135, 7.167], [8.628, 10.378, 10.338], [8.52, 4.809, 9.13], [6.408, 8.183, 13.088], [2.922, 4.879, 6.928], [5.168, 9.394, 6.292], [10.449, 7.977, 7.639], [8.025, 0.23, 13.303], [0.84, 8.941, 5.405], [7.266, 9.483, 12.595], [0.235, 1.396, 10.842], [9.607, 0.118, 12.795], [1.081, 2.58, 11.615], [6.382, 10.398, 5.859], [2.355, 1.893, 8.12], [1.198, 7.834, 11.024], [4.219, 2.256, 9.847], [6.3, 2.665, 13.142], [8.192, 1.866, 6.065], [4.791, 1.248, 10.955], [2.261, 3.598, 6.136], [1.629, 7.336, 9.544], [8.988, 4.465, 5.91], [10.16, 5.222, 11.543], [7.256, 5.397, 11.819], [3.957, 2.304, 24.17], [6.859, 2.223, 19.037], [2.668, 4.057, 24.54], [5.52, 7.497, 19.208], [1.292, 4.056, 23.07], [0.17, 9.306, 22.773], [7.949, 5.799, 22.579], [7.944, 9.301, 22.579], [6.869, 9.185, 18.951], [3.954, 9.304, 24.17], [9.475, 2.929, 15.307], [5.423, 5.805, 22.772], [5.108, 7.554, 24.591], [6.846, 4.04, 20.88], [2.696, 9.304, 22.587], [5.562, 3.99, 19.24], [4.16, 5.68, 18.681], [0.283, 4.077, 19.204], [4.06, 0.504, 20.6], [7.914, 7.552, 24.531], [6.776, 0.509, 20.915], [4.348, 2.261, 18.813], [1.291, 7.557, 23.072], [1.524, 4.118, 20.94], [2.663, 0.554, 24.541], [2.778, 9.306, 20.434], [1.526, 7.512, 20.954], [3.96, 5.804, 24.168], [1.018, 4.47, 16.891], [6.543, 4.055, 23.065], [5.978, 0.508, 17.087], [10.354, 7.556, 24.595], [5.11, 4.054, 24.592], [2.666, 7.557, 24.543], [2.331, 7.356, 16.607], [1.674, 2.594, 18.897], [9.202, 9.304, 24.163], [2.699, 5.808, 22.586], [0.172, 2.306, 22.774], [5.418, 9.306, 22.775], [4.251, 9.29, 18.774], [9.204, 2.305, 24.163], [5.514, 0.536, 19.17], [0.208, 7.488, 18.966], [5.106, 0.555, 24.594], [2.902, 2.254, 20.439], [7.912, 0.557, 24.528], [10.352, 0.555, 24.592], [2.685, 5.59, 17.165], [6.727, 5.794, 19.021], [7.915, 4.057, 24.54], [6.806, 7.537, 20.925], [6.535, 0.556, 23.062], [7.946, 2.313, 22.579], [8.119, 9.368, 20.549], [0.175, 5.807, 22.779], [10.357, 4.053, 24.594], [1.598, 0.551, 20.903], [1.289, 0.556, 23.07], [9.204, 5.803, 24.165], [9.538, 5.705, 18.85], [9.29, 0.482, 20.253], [6.538, 7.556, 23.062], [9.511, 8.108, 17.479], [2.911, 5.798, 20.538], [9.316, 7.733, 20.393], [4.054, 7.513, 20.596], [2.698, 2.302, 22.588], [8.199, 5.787, 20.426], [5.42, 2.306, 22.774], [8.303, 2.304, 20.432], [9.358, 2.733, 18.565], [1.492, 9.062, 18.89], [7.722, 2.101, 16.717], [9.988, 5.042, 15.513], [8.71, 0.298, 17.392], [0.45, 1.312, 14.629], [4.069, 4.044, 20.657], [3.901, 4.836, 15.778], [5.99, 5.603, 15.761], [9.372, 4.032, 20.751], [0.335, 0.633, 18.473], [5.597, 7.592, 17.1], [7.649, 9.023, 16.638], [8.033, 0.187, 14.899], [5.98, 3.753, 17.189], [1.583, 5.856, 18.974], [4.842, 8.603, 12.831], [3.79, 9.004, 16.553], [4.269, 2.546, 16.173]]}, "structure_after_r2SCAN": {"cell_angstrom": [10.5, 10.5, 30.0], "elements": "O O O O O O O O Si O Si O O O Si O Si O O Si O Si O O Si Si Si O O O Si O O O Si O Si O O O Si O O O O O O O O Si Si Si Si O Si O O O O Si O O Si O Si O Si O O O Si Si Hf O O Hf Hf O O O O Hf O O O O O Hf O Hf O O O O Hf O O Hf O Hf O Hf O O O O O O Hf O O O O Hf Hf Hf O Hf O O Hf O O O Hf O Hf O O O Hf Hf O O Hf O Hf O O O Hf O Hf O O Th Pb O Pb O O Pb O Pb O Th O O O O Pb Pb", "tags": "001010101101101100101000000111100101010101101000101000101111001110101011212122221212212111121121211212122211222212112122112122122122112111121211111111111111111111", "positions_angstrom": [[5.346, 7.885, 5.724], [6.791, 5.822, 6.125], [6.723, 8.608, 9.637], [0.037, 2.566, 6.94], [6.371, 6.595, 12.082], [3.437, 4.273, 8.359], [8.718, 5.522, 12.31], [1.665, 0.792, 5.972], [3.817, 8.908, 11.588], [6.094, 0.546, 10.326], [1.586, 2.216, 6.734], [7.289, 4.932, 10.184], [0.385, 9.247, 10.728], [2.336, 8.826, 7.47], [7.216, 10.199, 9.547], [1.942, 3.262, 10.42], [7.77, 0.373, 6.573], [4.191, 5.452, 6.1], [6.657, 3.952, 12.577], [1.474, 7.513, 7.947], [5.026, 1.933, 12.321], [8.383, 5.905, 6.394], [7.542, 0.557, 8.168], [5.347, 9.317, 7.92], [9.937, 8.491, 6.184], [5.214, 8.133, 9.035], [2.143, 9.734, 6.109], [0.264, 3.963, 12.207], [6.678, 7.642, 14.516], [4.172, 8.114, 10.209], [9.98, 0.022, 11.121], [5.153, 6.782, 8.12], [8.458, 3.424, 8.259], [1.668, 1.959, 12.941], [2.932, 2.97, 9.174], [3.698, -0.019, 11.233], [5.375, 6.476, 6.523], [7.553, 1.374, 12.644], [8.534, 5.994, 8.019], [2.39, 8.282, 11.984], [9.028, 3.075, 6.761], [6.232, 2.374, 14.665], [9.893, 4.96, 9.97], [8.937, 9.77, 6.274], [0.435, 6.66, 11.736], [9.098, 7.178, 5.647], [3.725, 9.862, 5.668], [1.899, 6.135, 7.167], [8.625, 10.338, 10.312], [8.52, 4.809, 9.13], [6.358, 7.964, 12.997], [2.922, 4.879, 6.928], [5.168, 9.394, 6.292], [10.449, 7.977, 7.639], [8.051, -0.07, 13.214], [0.84, 8.941, 5.405], [7.365, 9.148, 12.483], [0.124, 1.483, 10.87], [9.652, -0.083, 12.743], [1.046, 2.621, 11.63], [6.382, 10.398, 5.859], [2.355, 1.893, 8.12], [1.19, 7.873, 10.979], [4.217, 2.244, 9.834], [6.378, 2.417, 13.075], [8.192, 1.866, 6.065], [4.753, 1.187, 10.916], [2.261, 3.598, 6.136], [1.642, 7.297, 9.532], [8.988, 4.465, 5.91], [10.119, 5.285, 11.539], [7.207, 5.246, 11.787], [3.966, 1.706, 24.019], [6.881, 1.648, 18.923], [2.677, 3.459, 24.389], [5.529, 6.92, 19.072], [1.301, 3.458, 22.919], [0.178, 8.708, 22.622], [7.958, 5.201, 22.428], [7.953, 8.703, 22.428], [6.888, 8.616, 18.806], [3.963, 8.706, 24.019], [9.494, 2.469, 15.144], [5.432, 5.207, 22.621], [5.117, 6.956, 24.44], [6.866, 3.463, 20.742], [2.704, 8.706, 22.436], [5.568, 3.418, 19.134], [4.182, 5.107, 18.554], [0.297, 3.498, 19.092], [4.072, -0.073, 20.455], [7.922, 6.955, 24.38], [6.784, -0.092, 20.771], [4.367, 1.689, 18.672], [1.3, 6.959, 22.92], [1.53, 3.541, 20.792], [2.672, -0.044, 24.39], [2.79, 8.715, 20.277], [1.532, 6.899, 20.792], [3.968, 5.206, 24.017], [1.149, 3.894, 16.57], [6.552, 3.458, 22.914], [6.042, -0.026, 16.952], [10.363, 6.959, 24.444], [5.119, 3.457, 24.441], [2.674, 6.959, 24.392], [2.386, 6.789, 16.407], [1.691, 2.036, 18.738], [9.211, 8.706, 24.011], [2.708, 5.21, 22.435], [0.181, 1.708, 22.623], [5.427, 8.708, 22.624], [4.269, 8.718, 18.64], [9.213, 1.707, 24.012], [5.535, -0.035, 19.042], [0.201, 6.892, 18.795], [5.114, -0.043, 24.443], [2.916, 1.674, 20.282], [7.921, -0.041, 24.376], [10.361, -0.043, 24.44], [2.752, 5.037, 16.982], [6.746, 5.218, 18.875], [7.924, 3.459, 24.389], [6.818, 6.954, 20.773], [6.544, -0.042, 22.911], [7.955, 1.715, 22.428], [8.133, 8.777, 20.41], [0.184, 5.209, 22.628], [10.366, 3.456, 24.442], [1.604, -0.039, 20.73], [1.298, -0.042, 22.918], [9.213, 5.205, 24.014], [9.546, 5.103, 18.697], [9.299, -0.107, 20.119], [6.547, 6.958, 22.91], [9.5, 7.547, 17.336], [2.904, 5.224, 20.379], [9.325, 7.142, 20.237], [4.064, 6.932, 20.454], [2.706, 1.704, 22.437], [8.211, 5.208, 20.282], [5.429, 1.708, 22.623], [8.326, 1.717, 20.309], [9.383, 2.16, 18.434], [1.519, 8.443, 18.725], [7.8, 1.619, 16.635], [10.154, 4.556, 15.2], [8.775, -0.22, 17.238], [0.578, 1.004, 14.598], [4.072, 3.463, 20.528], [4.051, 4.341, 15.639], [6.132, 5.078, 15.728], [9.393, 3.45, 20.628], [0.372, 0.036, 18.36], [5.598, 7.051, 16.967], [7.642, 8.56, 16.511], [7.992, -0.17, 14.796], [6.018, 3.206, 17.099], [1.59, 5.253, 18.77], [4.856, 8.592, 12.769], [3.808, 8.46, 16.398], [4.348, 2.033, 16.026]]}, "run_times": ["melt and quench of 2 cells with the learned potential PET-MAD, 64 runs (162 atoms): 2,107 to 6,017 s each on 4 vCPUs (AMD EPYC, Intel Xeon).", "r²SCAN relaxation, 128 runs (162 atoms): 150 to 1,161 s each on 16 vCPUs (AMD EPYC, Intel Xeon).", "HSE06 single point, 4 runs (162 atoms): 513 to 1,019 s each on 16 vCPUs (AMD EPYC, Intel Xeon)."]}